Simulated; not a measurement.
{"formula": "Sc2ZrFe", "space_group": "Cmcm", "property": "plasma frequency and Fermi velocity", "method": {"name": "r²SCAN", "program": "The DFT code and BoltzTraP2 26.3.1", "known_error": "In our tests on 28 metals, its plasma frequencies missed the measured ones by 13% in the median and were mostly too high, most of all in the magnets Fe and FeSn, at 1.7 and 2.6 times the measured."}, "notes": ["BoltzTraP2 interpolated the bands from 551 irreducible k-points. The sums over the Fermi surface are at 300 K, without spin–orbit coupling. The plasma frequency is Drude's, unscreened. All electrons are taken to have one mean free path λ, which isn't calculated. Correlations that make electrons heavier are left out.", "These are the figures of the magnetic order that is given, and can change much with that order.", "The remaining notes are on the crystal's structure and ground state.", "r²SCAN puts the magnetic metals Cr, Fe and Co too low in energy beside many of their compounds, so one that has been made can seem unstable, most of all where that element is among its competing phases.", "r²SCAN can give a metal moments that are too large, or that the real one lacks, and can choose the wrong order."], "values": {"plasma_frequency_eV": 2.07, "rms_fermi_velocity_1e5_m_per_s": 2.19, "resistivity_times_mean_free_path_1e-16_ohm_m2": 28.3, "lowest_plasma_frequency_eV": 1.46, "highest_plasma_frequency_eV": 2.79, "resistivity_times_mean_free_path_along_best_axis_1e-16_ohm_m2": 16.3, "resistivity_times_mean_free_path_along_worst_axis_1e-16_ohm_m2": 52.3}, "structure": {"cell": {"a": 3.442, "b": 11.131, "c": 8.571}, "sites": [["Sc", "8f", 0, 0.1391, 0.0634], ["Zr", "4c", 0, 0.4335, 0.25], ["Fe", "4c", 0, 0.761, 0.25]], "relaxed_in": "r²SCAN", "starting_structure": "a calculated one from the Alexandria database"}, "ground_state": {"method": "r²SCAN", "program": "dft", "energy_above_hull_meV_per_atom": 96, "magnetic_order": "antiferromagnetic"}, "notes_on_the_results": {"notes": ["The plasma frequency is 2.79 eV along a, 1.71 along c and 1.46 along b, with a root mean square of 2.07. On their own k-mesh, these sums have 0.70 states per eV and atom at the Fermi level.", "The resistivity times λ is 16.3 × 10⁻¹⁶ Ω m² along a, 39.1 along c and 52.3 along b, with a harmonic mean of 28.3."]}, "run_times": {"this_property": ["r²SCAN single point with band energies, 5 runs (8 atoms, 576 k-points, spin-polarised): from 37 s (bands at 238 k-points) to 79 s (bands at 551 k-points) on 16 vCPUs (AMD EPYC), summing to 4.3 min.", "BoltzTraP2, band interpolation and Boltzmann transport, 3 runs (8 atoms): from 3 s (12 bands, 88 irreducible k-points) to 6 s (14 bands, 551 irreducible k-points) on 4 vCPUs (AMD EPYC), summing to 13 s.", "Together these used 70 vCPU-minutes."]}}